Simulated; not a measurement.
{"formula": "LiAl(NH2)4", "space_group": "P2_1/c", "property": "point defect", "of": {"defect": "Li vacancy"}, "method": {"name": "r²SCAN+rVV10 supercell at one k-point, searched from several starting structures in PBEsol, corrected for its size, and set against HSE06's band edges", "program": "VASP 6.6.1, with our DFT code for the band edges and the permittivity, and pydefect 0.10.1 for the correction", "known_error": "This sort of defect wasn't checked systematically, but donors' levels deeper than 0.1 eV were 0.4 eV from measured ones on average, and anion vacancies' 0.6 eV, and localised holes were up to 0.8 eV too deep; formation energies were 0.5 eV off for Schottky and Frenkel pairs, nearly all in halides, and a like calculation of neutral oxygen vacancies was 0.8 eV off."}, "notes": ["Charges from +1 to −1 were calculated, in a supercell of 112 atoms whose images lie 10.1 Å apart. There, at one mean-value k-point, away from Γ, VASP relaxed seven defect structures with PBEsol, and then, with r²SCAN+rVV10, the best at each charge that the defect held. A relaxation stops, often at its first step in the second functional, once it is predicted to gain under 4 meV more in the first or 8 meV in the second, and that gain is counted. One that runs out of steps may have up to 50 meV left. The size correction (after Kumagai and Oba) uses a static permittivity of 3.7 to 4.4 by axis.", "The remaining notes are on the crystal's structure and ground state.", "The gap in r²SCAN+rVV10 is typically 20 to 30% too narrow, by our tests."], "caution": "Some of these results are doubtful; see the notes after them.", "values": {"host_band_gap_eV": 5.01, "stable_charges": [0, -1], "further_charges_may_be_stable": true, "transition_levels": [{"charges": "0/-1", "above_valence_band_eV": 2.2, "below_conduction_band_eV": 2.81, "kind": "hole localised at the defect"}], "formation_energy_with_fermi_level_at_valence_band_top_eV": {"0": 2.67, "-1": 4.87}, "formation_energy_with_fermi_level_in_mid_gap_eV": 2.37, "growth_for_these_energies": {"chemical_potentials_from_elements_at_0_K_eV": {"Li": -1.01}, "in_equilibrium_with": ["N₂ gas at 1000 K and 1 bar", "solid AlN from the Materials Project", "solid LiNH₂ from the Materials Project"]}, "unpaired_electrons": {"0": 1, "-1": 0}, "capture_of_a_carrier": {"charge_before": 0, "captures": "electron", "zero_phonon_line_eV": 2.81, "relaxation_energy_eV": 1.11, "mean_phonon_energy_meV": 90, "huang_rhys_factor": 12.4, "classical_barrier_to_nonradiative_capture_eV": 0.65, "emission_peak_if_radiative_eV": 1.7, "emission_width_at_300_K_eV": 0.77}}, "structure": {"cell": {"a": 7.173, "b": 7.07, "c": 11.601, "beta": 126.99}, "sites": [["Li", "4e", 0.1507, 0.0384, 0.3772], ["Al", "4e", 0.3631, 0.7373, 0.3569], ["N", "4e", 0.2063, 0.5404, 0.2252], ["N", "4e", 0.2578, 0.7409, 0.969], ["N", "4e", 0.2618, 0.5381, 0.75], ["N", "4e", 0.3113, 0.2382, 0.017], ["H", "4e", 0.1023, 0.6953, 0.4274], ["H", "4e", 0.1421, 0.5592, 0.6422], ["H", "4e", 0.2088, 0.5474, 0.1385], ["H", "4e", 0.2368, 0.2498, 0.5686], ["H", "4e", 0.2461, 0.115, 0.9605], ["H", "4e", 0.2525, 0.0942, 0.7633], ["H", "4e", 0.3657, 0.7203, 0.5742], ["H", "4e", 0.3913, 0.038, 0.2605]], "relaxed_in": "r²SCAN+rVV10", "starting_structure": "a calculated one from the Open Quantum Materials Database"}, "ground_state": {"method": "r²SCAN+rVV10", "program": "our DFT code", "energy_above_hull_meV_per_atom": 0, "magnetic_order": "none"}, "notes_on_the_results": {"notes": ["Aligned by the mean electrostatic potential, HSE06's valence-band top lies 0.69 eV below r²SCAN+rVV10's, and its conduction-band bottom 0.38 eV above r²SCAN+rVV10's, whose gap is 3.94 eV with the supercell's settings. Unless it is said below, a deep level stays put while those edges move, so its depth changes by that edge's shift.", "At the level (0/−1) the hole is localised on a single N (one with 1 Al and 2 H neighbours). Its energy is taken from the orbital that it empties, in the distorted cell with that orbital filled, since r²SCAN would spread it out, and moves with the valence-band top from r²SCAN to HSE06. It isn't known whether the defect can turn positive, since no starting structure put a second hole into the first one's distortion.", "At a charge of −1, one H atom nearby moves 1.3 Å towards the site, and then has 1 N at 1.02 Å, while 3 other H atoms move 1.0 to 1.1 Å. At a charge of 0 the defect has the localised hole. 82% of its orbital is on one N. The N's 2 bonds to H, of 1.02 Å, lengthen by 0.02 Å, and its bond to Al, of 1.84 Å, lengthens by 0.08 Å. The N moves 0.23 Å relative to those neighbours.", "By these energies the crystal can't form from H₂ and N₂ at 1000 K and 1 bar (−0.71 eV for H and −1.03 eV for N), so the growth that needs the least of those gases is taken, whether or not it is the best.", "At a charge of 0 the defect can capture an electron from the conduction-band bottom, which frees 2.81 eV. The atoms then move, by 3.0 amu^½ Å in mass-weighted distance, and give 1.11 eV to phonons, so the emission peaks at 1.70 eV. Of that relaxation, 0.31 eV is the correction for the cell's size, mostly for the ions' polarisation beyond it. The motion and its forces are only those within the cell. By the forces that set off that motion, the phonons' mean energy is 90 meV, and so the Huang–Rhys factor is 12. That makes the band 0.74 eV wide at half its height in the cold, and 0.77 eV at 300 K. The two states' parabolas cross 0.65 eV up, which is the classical barrier to capture without light. Any error in HSE06's gap passes into these energies. Stiff modes rule the phonons' mean energy, so the Huang–Rhys factor is a lower bound. In our tests in GaN, this method's emission peaks were 0.15 to 0.9 eV too low.", "These further numbers aren't settled. A state at a charge of +1 isn't counted, since this method can't put a further, loosely held hole on the same footing as the trapped first one. If it is counted, then by r²SCAN+rVV10's own states, at +1, 0 and −1, without the trapped one, (+1/0) lies 0.65 eV above the valence-band top.", "By this method a hole also traps itself in the perfect crystal, by 0.99 eV, so no more than the rest of its depth binds it to the defect.", "With the Fermi level less than 0.13 eV below the conduction-band bottom its energy is below zero, so it would form until it had pushed the Fermi level back.", "Only the nearest neighbours are listed, so longer bonds may be left out. HSE06 often makes so wide a gap too narrow, by a few tenths of an eV or, in the widest, by over 2 eV, so levels may lie further from one edge or both than is given, and one just inside the true gap may be missed. The edges' error also passes into the formation energies of charged states, and of those with a shallow or localised carrier.", "The remaining notes are on the crystal's structure and ground state.", "Learned potentials relaxed some other structures of this formula and put them higher, and DFT didn't calculate them, so one may still be lower."]}, "run_times": {"this_property": ["Our DFT code, r²SCAN single point, 2 runs (56 atoms): 7 s (96 k-points) and 12 s (24 k-points) on 16 vCPUs.", "Our DFT code, r²SCAN single point with band energies, 3 runs (56 atoms): from 5 s (24 k-points, bands at 5 k-points) to 14 s (48 k-points, bands at 4 k-points) on 16 vCPUs, summing to 28 s.", "Our DFT code, HSE06 single point (56 atoms, 12 k-points): 1.9 min on 16 vCPUs (Intel Xeon).", "Our DFT code, r²SCAN DFPT Γ-point phonons, permittivity and Born charges with their ground state (56 atoms, 24 k-points, further k-points of its own for the field's response): 1.9 min on 16 vCPUs (Intel Xeon).", "pydefect, finite-size charge corrections, 17 runs: 2 to 11 s each on 4 vCPUs (AMD EPYC), summing to 65 s.", "Its runs, timed or not, include those on the perfect crystal, and any on an element, but not those behind its hull of competing phases."]}}